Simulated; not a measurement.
{"formula": "Sr2Pt3O9", "space_group": "I23", "property": "lattice thermal conductivity", "of": {"temperature_K": 300}, "method": {"name": "the phonons' Boltzmann equation with three-phonon, four-phonon and isotope scattering but none by electrons or spins, and wave-like tunnelling between branches, on forces from r²SCAN", "program": "The DFT code, phono3py 4.13 and FourPhonon 1.3, with our own scripts for the force constants", "known_error": "In our test on six metals, against the lattice's part in published calculations that have the electrons' scattering, three came within 15% and three were about 2 to 4 times too high, and four carbides and nitrides that we checked for their high values were 4 to 9 times too high."}, "notes": ["The crystal is taken as perfectly ordered, and any mixing of its elements on one kind of site, as in a solid solution, would usually lower the conductivity, and greatly if their masses differ widely.", "The conductivity is a mean over directions, for the perfect lattice as it is at 0 K, whether or not that survives to this temperature.", "The force constants were fitted to the forces in 48 randomly displaced supercells, without the long-range forces of Born charges, which need a gap.", "The forces are those of the ferromagnetic state that was calculated, at 0 K. Heat that the spins carry is left out, and so is their scattering of phonons. That scattering would lower the lattice's part, above all where the spins are disordered.", "In r²SCAN the crystal has no gap, or one of under 0.1 eV. Heat that electrons carry, which is most of a good metal's, is left out, and so is their scattering of phonons. In our test, InAs, InSb and black phosphorus, whose calculated gaps are under 0.1 eV, came within 13% of their measured conductivities. Cu, TiC and θ-TaN came within 15% of the lattice's part in published calculations that have that scattering, but W was 4 times as high. Al was about 2 to 3.5 times as high as published even without it. TiN, HfN, TaC and NbC, which were checked for their high values, were 4 to 9 times as high as published lattice parts.", "The strongest bonds set the cubic forces' share, which says little of a loosely held atom.", "The carriers' medians are weighted by the heat that each mode carries, and that of the free path needn't be the product of the other two. These medians follow whichever modes still carry the heat, so more scattering can raise them.", "Branches are counted from the lowest at each wavevector.", "The phonons' mesh has 125 wavevectors, and a listed mode's share of the heat is that of all its equivalent wavevectors together. The modes nearest Γ also stand for the longer waves that the mesh misses, so their shares, and those of the lowest frequencies, depend on the mesh.", "Tunnelling between branches is in the conductivity, and is left out of the shares of the heat and of the medians.", "An element's sites are numbered in the order in which the structure lists them.", "The heat capacity and the diffusivity too are the vibrations' alone.", "The supercells' electrons are smeared by 0.2 eV, which weakens any anomaly that comes from the Fermi surface.", "Wavevectors q are in the reciprocal axes of the conventional cell.", "The values leave out spin–orbit coupling.", "The remaining notes are on the crystal's structure and ground state.", "Without a U, r²SCAN can turn an insulating oxide or halide with moments into a metal.", "r²SCAN can give a metal moments that are too large, or that the real one lacks, and can choose the wrong order."], "caution": "Some of these results are doubtful; see the notes after them.", "structure": {"cell": {"a": 9.285}, "sites": [["Sr", "8c", 0.1979, 0.1979, 0.1979], ["Pt", "12e", 0.3425, 0.5, 0], ["O", "12d", 0.3536, 0, 0], ["O", "24f", 0.0194, 0.3316, 0.7114]], "relaxed_in": "r²SCAN", "starting_structure": "a guess, made by putting other elements into another crystal's structure, and relaxing or resizing it with learned potentials"}, "values": {"conductivity_W_per_m_K": 5.2, "isotopically_pure_conductivity_W_per_m_K": 5.2, "conductivity_in_100_nm_grains_W_per_m_K": 3.2, "frequency_below_which_heat_is_carried_in_100_nm_grains_cm-1": {"50%": 54, "90%": 151}, "percent_of_heat_by_the_lowest_three_branches_in_100_nm_grains": 65, "lattice_thermal_diffusivity_mm2_per_s": 2.4, "isochoric_heat_capacity_MJ_per_m3_K": 2.21, "heat_carriers": {"median_free_path_nm": 54, "median_speed_km_per_s": 2.3, "median_lifetime_ps": 21, "percent_of_heat_capacity_that_carries_half_the_heat": 0.9}, "frequency_below_which_heat_is_carried_cm-1": {"50%": 42, "90%": 112}, "percent_of_heat_by_frequency_cm-1": {"0 to 40": 46, "40 to 60": 31, "60 to 80": 3, "80 to 100": 6, "100 to 120": 5, "120 to 140": 2, "140 to 160": 1, "160 to 180": 1, "over 180": 4}, "percent_of_heat_by_branch": {"1": 27, "2": 35, "3": 16, "4": 1, "5": 1, "6": 3, "7 to 84": 18}, "modes_that_carry_the_most_heat": [{"branch": 2, "at": "q = (1/5, 1/5, 0)", "equivalent_wavevectors": 12, "frequency_cm-1": 31, "speed_km_per_s": 2.9, "lifetime_ps": 58, "percent_of_heat": 16.8}, {"branch": 3, "at": "q = (1/5, 1/5, 0)", "equivalent_wavevectors": 12, "frequency_cm-1": 40, "speed_km_per_s": 3.4, "lifetime_ps": 30, "percent_of_heat": 12.8}, {"branch": 1, "at": "q = (1/5, 1/5, 0)", "equivalent_wavevectors": 12, "frequency_cm-1": 22, "speed_km_per_s": 2.1, "lifetime_ps": 68, "percent_of_heat": 10.7}, {"branch": 1, "at": "q = (2/5, 1/5, 1/5)", "equivalent_wavevectors": 24, "frequency_cm-1": 43, "speed_km_per_s": 2.5, "lifetime_ps": 22, "percent_of_heat": 7.5}, {"branch": 2, "at": "q = (2/5, 1/5, 1/5)", "equivalent_wavevectors": 24, "frequency_cm-1": 46, "speed_km_per_s": 2.6, "lifetime_ps": 21, "percent_of_heat": 7.5}, {"branch": 2, "at": "q = (2/5, 0, 0)", "equivalent_wavevectors": 6, "frequency_cm-1": 32, "speed_km_per_s": 2.3, "lifetime_ps": 43, "percent_of_heat": 3.5}, {"branch": 1, "at": "q = (3/5, 2/5, 1/5)", "equivalent_wavevectors": 24, "frequency_cm-1": 57, "speed_km_per_s": 2.3, "lifetime_ps": 13, "percent_of_heat": 3.0}, {"branch": 2, "at": "q = (3/5, 0, 1/5)", "equivalent_wavevectors": 12, "frequency_cm-1": 56, "speed_km_per_s": 2.4, "lifetime_ps": 21, "percent_of_heat": 2.8}], "heat_capacity_weighted_anharmonic_linewidth_percent_of_frequency": 1.1, "cubic_forces_at_classical_thermal_displacements_percent_of_harmonic": 13, "four_phonon_percent_of_heat_carrying_phonons_scattering": 6, "tunnelling_percent_of_conductivity": 5}, "ground_state": {"method": "r²SCAN", "program": "dft", "energy_above_hull_meV_per_atom": 0, "magnetic_order": "ferromagnetic", "kind_of_order_is_decided_in_this_method": false}, "notes_on_the_results": {"notes": ["Its phonons live so long that scattering by electrons, which is left out, may well dominate. So the conductivity may be several times too high, and fall too fast with temperature.", "The conductivity would be 6% higher without four-phonon scattering, and unchanged in the relaxation-time approximation.", "Our own correction for the longest sound waves, which phono3py's mesh samples poorly, gives 20% of the conductivity.", "The grains' walls are taken to scatter every phonon. The conductivity in grains includes 0.26 W/(m K) of tunnelling, which was calculated again with the walls' scattering added to the modes' widths.", "Tunnelling isn't calculated again for the mean values without four-phonon scattering and with one isotope of each element, but is held at 0.26 W/(m K).", "By the fitted force constants, the lowest optical mode at Γ is 79 cm⁻¹, with 98% of its kinetic energy on Sr; and the lowest mode of the waves that double the cell, at N, is 46 cm⁻¹, moving the atoms mostly across the wavevector, with 61% of its kinetic energy on Pt, 22% on Sr and 16% on O (11% on O2). A mode can be low because its atoms are heavy, so these shares needn't show which atom is held most loosely.", "A separate calculation of its harmonic spectrum, by frozen waves, found no imaginary mode at its own wavevectors.", "The remaining notes are on the crystal's structure and ground state.", "The magnetic order is undecided, since the lowest states are too close to rank with confidence.", "The ground state's Fermi level lies about 0.5 eV below a gap of about 1.7 eV, with 4 holes between them for every 28 atoms."]}, "run_times": {"this_property": ["Drawing of randomly displaced supercells: 2 s on 4 vCPUs (AMD EPYC).", "r²SCAN single point, 54 runs (spin-polarised): from 41 s (84 atoms, 12 k-points) to 7.6 min (140 atoms, 36 k-points) on 16 vCPUs (AMD EPYC), summing to 2.1 h.", "phono3py and FourPhonon, phonon Boltzmann transport with three-phonon scattering and randomly sampled four-phonon processes, after a fit of force constants to given forces (28 atoms, 125 three-phonon q-points): 2.1 min on 16 vCPUs (AMD EPYC).", "Together these used 34 vCPU-hours."]}}